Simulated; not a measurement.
{"formula": "La3Ag2Al9", "space_group": "Immm", "property": "orbital make-up of the electronic states", "method": {"name": "r²SCAN, with Löwdin's projections of the states", "program": "our DFT code", "known_error": "In our tests on 61 crystals, our DFT code and VASP agreed within 0.05 eV on a centre and 1 point on a share nine times in ten, but another choice of orbitals often changes a share by 10 to 60% of itself, and typically moves a centre by 0.1 eV, or by 0.3 for an early metal's d and 0.7 for a metal's p."}, "notes": ["Our DFT code projects the states on free atoms' orbitals, made orthogonal by Löwdin's method, and our own script averages over energy, so counts and shares are approximate.", "A shell's centre is the mean energy of the middle 80% of its filled states, over all its element's atoms, and its marks are the means around their 10% and 90% points. Its count includes its share of the bonds, so a formally empty shell has one too.", "Energies are from the Fermi level, and states are counted down to −12 eV, or −17 for La 5d and Al 3p. A shell may have gaps between its marks, so its centre is a mean and needn't be a level. Weight in a distant band can pull a mark far out, and the centre too.", "Densities of states are of both spins, and are converged to about 5%, except beside narrow peaks and in dips. Those at the Fermi level are averaged over about 0.1 eV, so beside a steep edge they take in its tail.", "The rest of the states lies in shells that aren't named, such as most elements' outer s, or in no orbital, as between the atoms. Most metals' empty p shells aren't projected on, so their neighbours' counts and shares take in part of that weight.", "The d shell of La is wide enough to take in part of the neighbours' states, so its weight in the filled states and at the Fermi level can be too high.", "The f shell of La is empty in the free atom, so its count is mixed in from other states, and its weight in the filled states and at the Fermi level depends much on the projection."], "structure": {"cell": {"a": 4.471, "b": 10.207, "c": 12.949}, "sites": [["La", "2a", 0, 0, 0], ["La", "4i", 0, 0, 0.3132], ["Ag", "4h", 0, 0.2193, 0.5], ["Al", "2d", 0.5, 0, 0.5], ["Al", "8l", 0, 0.276, 0.1298], ["Al", "8l", 0, 0.3679, 0.3344]], "relaxed_in": "r²SCAN", "starting_structure": "a calculated one from the Alexandria database"}, "values": {"filled_shells": {"La 5d": {"electrons_per_atom": 2.4, "centre_eV": -2.17, "lower_mark_eV": -6.1, "upper_mark_eV": -0.3}, "La 4f": {"electrons_per_atom": 0.1, "centre_eV": -1.73, "lower_mark_eV": -4.8, "upper_mark_eV": -0.2}, "Ag 4d": {"electrons_per_atom": 9.7, "centre_eV": -5.73, "lower_mark_eV": -6.5, "upper_mark_eV": -4.6}, "Al 3p": {"electrons_per_atom": 2.2, "centre_eV": -2.94, "lower_mark_eV": -6.8, "upper_mark_eV": -0.8}}, "states_at_the_fermi_level_per_eV_per_atom": 0.41, "mean_states_per_eV_per_atom_in_ranges_from_the_fermi_level": {"−1.5 to 0 eV": 0.49, "−0.3 to 0 eV": 0.38, "0 to 0.3 eV": 0.42, "0 to 1.5 eV": 0.45}, "shares_at_the_fermi_level_percent": {"La 5d": 44, "Al 3p": 35, "La 4f": 4, "Ag 4d": 3, "the rest": 15}, "states_at_the_fermi_level_per_eV_per_atom_of_its_element": {"La 5d": 0.83, "La 4f": 0.071, "Ag 4d": 0.08, "Al 3p": 0.22}}, "ground_state": {"method": "r²SCAN", "program": "our DFT code", "energy_above_hull_meV_per_atom": 54, "magnetic_order": "none"}, "notes_on_the_results": {"notes": ["Within 1.5 eV of the Fermi level the density of states, per eV and atom and averaged over about 0.1 eV, is highest (0.76) at the upper end of that range. Within 1.5 eV of the Fermi level it is lowest (0.30) at +0.60 eV."]}, "run_times": {"this_property": ["Our DFT code, r²SCAN single point with density of states (14 atoms, 9×9×9 k-mesh, 16×16×16 k-mesh for the density of states): 52 s on 16 vCPUs (AMD EPYC)."]}}